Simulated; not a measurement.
{"formula": "CaBe13", "space_group": "Fm-3c", "property": "surface energy and work function", "of": {"face": "(1 1 0)", "terminations": ["CaBe, with Be at 0.47 Å beneath it as cut", "Be, with 2 Be at 0.34 Å beneath it as cut"]}, "method": {"name": "r²SCAN on a slab", "program": "dft", "known_error": "In our r²SCAN tests, work functions were 0.2 eV too low on average and up to 0.7 (37 faces of 16 crystals), and five elements' mean surface energies within 21% of measurement; compounds' are untested."}, "notes": ["The surface stress is rough: in our test on one face of a metal, it went from 0.8 to 1.9 N/m with the mesh and the thickness.", "The cut breaks 53.9 Be–Be (2.14 to 2.29 Å) and 32.3 Ca–Be (3.02 Å) bonds per nm², for the two new faces together.", "The slab's two sides differ, so its energy and stress are their means, and any pair of numbers is in the order of the terminations.", "The slab is bare and stoichiometric. A learned potential (PET-OMat) chose its cut and starting positions, from which r²SCAN relaxed it, with its middle held. A reconstruction may have been missed, and no other thickness was tried."], "structure": {"cell": {"a": 10.247}, "sites": [["Ca", "8a", 0.25, 0.25, 0.25], ["Be", "8b", 0, 0, 0], ["Be", "96i", 0, 0.1119, 0.1766]], "relaxed_in": "r²SCAN", "starting_structure": "a calculated one from the Materials Project", "slab": {"atoms": 84, "thickness_A": 10.9, "surface_cell": {"a": 7.25, "b": 10.25, "gamma": 90.0}}}, "values": {"mean_surface_energy_J_per_m2": 2.33, "work_function_eV": [3.17, 4.51], "mean_tensile_surface_stress_averaged_over_directions_N_per_m": 1.0, "outer_atoms_move_out_from_slab_middle_A": [{"Be": 0.01, "Ca": 0.03}, {"Be": -0.26}]}, "ground_state": {"method": "r²SCAN", "program": "dft", "energy_above_hull_meV_per_atom": 0, "magnetic_order": "none"}, "notes_on_the_results": {"notes": ["Another cut of this face gives 2.33 J/m²."]}, "run_times": {"this_property": ["The learned potential PET-OMat, first guess at the structure, which DFT may not use (28 atoms): 9 s on 4 vCPUs (Intel Xeon).", "The learned potential PET-OMat, screening and relaxations of candidate slabs, 4 runs: from 90 s (at most 112 atoms, 1 face) to 6.0 min (at most 200 atoms, 5 faces) on 16 vCPUs (AMD EPYC), summing to 15 min.", "r²SCAN relaxation in a fixed cell, 7 runs (cell with vacuum): from 15 s (56 atoms, 25 k-points, 4 steps) to 2.0 min (112 atoms, 15 k-points, 5 steps) on 16 vCPUs, summing to 6.8 min.", "r²SCAN single point, 11 runs: from 13 s (28 atoms, 704 k-points) to 4.5 min (112 atoms, 40 k-points, cell with vacuum) on 16 vCPUs, summing to 14 min.", "Together these used 9.7 vCPU-hours.", "These runs were for 7 cuts of its faces together."]}}